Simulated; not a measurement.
{"formula": "KLiRuF6", "space_group": "P312", "property": "refractive index and optical absorption", "method": {"name": "r²SCAN by independent particles, moved to HSE06's gap, without excitons, local fields, phonons or spin–orbit coupling", "program": "dft", "known_error": "We have no test on magnets, and in our tests on 54 other crystals with direct gaps over 1.2 eV, it missed the refractive index measured below the gap by 3% on average."}, "notes": ["The onsets share the error of HSE06's gap. In our one test on a magnet of a 4d or 5d metal HSE06's gap was about 2 eV wider than the measured one, and in 44 magnetic insulators of 3d metals it missed by 0.7 eV on average.", "Coordinates of k are in the reciprocal axes of the conventional cell.", "The remaining notes are on the crystal's structure and ground state.", "r²SCAN can choose the wrong magnetic order, or give one to a crystal that really has none."], "caution": "Some of these results are doubtful; see the notes after them.", "values": {"refractive_index_at_long_wavelengths": 1.51, "electronic_permittivity": 2.27, "refractive_index_at_589_nm": 1.53, "refractive_index_at_589_nm_by_polarisation": {"across c": 1.53, "along c": 1.51}, "birefringence_at_long_wavelengths": 0.017, "birefringence_at_589_nm": 0.022, "abbe_number": null, "onset_of_direct_absorption_at_1_per_μm_eV": 2.54, "onset_above_band_gap_eV": 0.01, "onset_of_direct_absorption_at_10_per_μm_eV": 6.25, "direct_absorption_at_589_nm_per_μm": 0, "efficiency_of_an_ideal_solar_cell_0.5_μm_thick_by_direct_absorption_percent": 2.5}, "structure": {"cell": {"a": 5.243, "c": 5.748}, "sites": [["K", "1a", 0, 0, 0], ["Li", "1d", "1/3", "2/3", 0.5], ["Ru", "1f", "2/3", "1/3", 0.5], ["F", "6l", 0.373, 0.014, 0.6844]], "relaxed_in": "r²SCAN", "starting_structure": "a calculated one from the Alexandria database"}, "ground_state": {"method": "r²SCAN", "program": "dft", "energy_above_hull_meV_per_atom": 20, "magnetic_order": "ferromagnetic", "kind_of_order_is_decided_in_this_method": false}, "notes_on_the_results": {"notes": ["Every transition is moved up by 1.84 eV, which makes the least direct gap 2.53 eV, as in HSE06. That is also its band gap.", "The transition across r²SCAN's least direct gap, at a point near k = (0.33, 0.33, 0.45), is forbidden or nearly so: its Kane energy 2|p|²/m is under 0.01 eV. No transition at that point up to 3.0 eV higher has a mean Kane energy of 1 eV.", "Some polarisation reaches 1 per μm at 2.54 eV, but from 2.66 to 5.95 eV none does, and only at 5.97 eV do they all. By axis, it is first reached at 2.54 eV across c and 5.97 eV along c. In between, the strongest absorption falls back to 0.00 per μm, at 2.86 eV.", "Up to 10 eV, the mean ε₂, smoothed by 0.1 eV, has peaks of 3.7 at 6.7 eV, 0.44 at 7.7 eV, 2.8 at 8.8 eV and 3.9 at 9.6 eV.", "The mean index rises by 0.0585 from 656 to 486 nm, for an Abbe number of 9.0, which doesn't count, since the crystal absorbs at or near those wavelengths.", "Sunlight (AM1.5G) offers 5.8 mA/cm² above the band gap of 2.53 eV, of which a film 500 nm thick on a mirror, with no reflection at its front, absorbs 1.2. With only the radiative loss of a perfect absorber with that gap, a film's efficiency would be 2.5%. That is as uncertain as the absorption near the edge.", "The shift exceeds the gap that it corrects, so the strength of the absorption near the edge is uncertain. Where that absorption is strong, the index is uncertain too, even at long wavelengths. In a magnet one shift for all transitions is crude, and those within an ion's own shell, which colour many such crystals, are missing.", "A weaker band lies below the main absorption, and the onset at 1 per μm may be either's.", "The remaining notes are on the crystal's structure and ground state.", "The magnetic order is undecided, since the lowest states are too close to rank with confidence.", "Without a U, the gap in r²SCAN of a compound with moments on an open d shell can be several times too narrow.", "The ground state leaves out spin–orbit coupling, which is strong on Ru, and can change or remove the moments, and with them the order and any gap."]}, "run_times": {"this_property": ["HSE06 single point with band energies (9 atoms, 4×4×4 k-mesh, bands at 3 k-points, spin-polarised): 26 s on 16 vCPUs (Intel Xeon).", "r²SCAN single point with independent-particle optics (9 atoms, 392 k-points, 71 bands, k·p interpolation between the k-points, spin-polarised): 70 s on 4 vCPUs (AMD EPYC).", "r²SCAN single point with independent-particle optics (9 atoms, 392 k-points, 1 k-point for the optics, 18 empty bands, spin-polarised): 58 s on 4 vCPUs (Intel Xeon).", "Together these used 15 vCPU-minutes."]}}